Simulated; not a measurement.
{"formula": "Bi2TeSe2", "space_group": "R-3m", "property": "point defect", "of": {"defect": "Se on Te's site"}, "method": {"name": "DD-RSH-CAM supercell at one k-point, with the atoms held where r²SCAN+rVV10 left them after a search in PBEsol, and corrected for its size", "program": "VASP 6.6.1, with our DFT code for the band gap and the permittivities, and pydefect 0.10.1 for the correction", "known_error": "This sort of defect wasn't checked systematically, but donors' levels deeper than 0.1 eV were 0.4 eV from measured ones on average, and anion vacancies' 0.2 eV."}, "notes": ["Charges from +2 to −2 were calculated, in a supercell of 50 atoms whose images lie 11.2 Å apart. There, at one mean-value k-point, away from Γ, VASP relaxed 14 defect structures with PBEsol, and then, with r²SCAN+rVV10, the best at each charge that the defect held. A relaxation stops, often at its first step in the second functional, once it is predicted to gain under 4 meV more in the first or 8 meV in the second, and that gain is counted. One that runs out of steps may have up to 50 meV left. The size correction (after Kumagai and Oba) uses a static permittivity of 16 to 104 by axis.", "An electron that might trap itself beside it wasn't sought. Only the nearest neighbours are listed, so longer bonds may be left out.", "The remaining notes are on the crystal's structure and ground state.", "The ground state's two gaps alone don't show whether spin–orbit coupling has inverted the bands.", "Without spin–orbit coupling, the gap in r²SCAN+rVV10 of a compound of Pb, Bi or Po can be far wider than the real one, as it is in PbTe and Bi₂Te₃.", "With spin–orbit coupling a gap in r²SCAN+rVV10 is usually too narrow, unless the bands are inverted, so it needn't be nearer the real one than the gap without."], "caution": "Some of these results are doubtful; see the notes after them.", "values": {"host_band_gap_eV": 1.08, "stable_charges": [2, 0], "transition_levels": [{"charges": "+2/0", "above_valence_band_eV": 0.14, "below_conduction_band_eV": 0.94}]}, "structure": {"cell": {"a": 4.236, "c": 29.873}, "sites": [["Bi", "6c", 0, 0, 0.4043], ["Te", "3a", 0, 0, 0], ["Se", "6c", 0, 0, 0.2122]], "relaxed_in": "r²SCAN+rVV10", "starting_structure": "a calculated one from the Materials Project"}, "ground_state": {"method": "r²SCAN+rVV10", "program": "our DFT code", "energy_above_hull_meV_per_atom": 41, "magnetic_order": "none"}, "notes_on_the_results": {"notes": ["VASP then ran DD-RSH-CAM on two of the defect's structures and on the perfect cell, with the atoms held. Those are the states that were stable in r²SCAN or might become so, and the hybrid hasn't tested any other charge. The valence-band top is the perfect cell's highest level, moved by r²SCAN's step from its k-point to the true top, and the gap of 1.1 eV is DD-RSH-CAM's by our DFT code. These values leave out spin–orbit coupling, which narrows the ground state's gap by 0.92 eV. DD-RSH-CAM's share of exact exchange falls from 100% at short range to 5% at long range, which is the inverse of the crystal's electronic permittivity, and is half way between at 0.4 Å.", "As the Fermi level rises through the gap, the defect's charge goes from +2 to 0. (+2/0) lies 0.14 eV above the valence-band top and 0.94 eV below the conduction-band bottom. It takes more than one electron at once (negative U), and there the charge +1 lies at most 0.14 eV higher (as 0 with a free hole). No negative state was found to be stable in the gap.", "Counting from the valence-band top, the study from r²SCAN+rVV10's energies, in HSE06's gap of 1.2 eV, has (+2/0) at 0.06 eV. That puts (+2/0) 1.13 eV below HSE06's conduction-band bottom.", "At a charge of 0, it has 6 Bi at 3.14 Å, where Te had 6 Bi at 3.24 Å. At a charge of +2, it has 5 Bi at 2.74 to 3.29 Å, where Te had 6 Bi at 3.24 Å.", "That near the valence-band top, and at so high a charge, (+2/0) may not lie in the gap at all, given the error of the correction for the cell's size.", "The remaining notes are on the crystal's structure and ground state.", "Another structure of this formula, one from the Materials Project in space group R3m, lies 40 meV per atom below the crystal."]}, "run_times": {"this_property": ["Our DFT code, r²SCAN DFPT permittivity and Born charges with their ground state (5 atoms, 200 k-points, 1,350-point k-mesh for the density and further k-points of its own for the field's response): 5 s on one H100 GPU.", "Our DFT code, RPA@r²SCAN dielectric matrix at one q-point with its ground state (5 atoms, 4 k-points, 645 empty bands, 150 eV screening cutoff): 7 s on 16 vCPUs (AMD EPYC).", "Our DFT code, DD-RSH-CAM single point (5 atoms, 100 k-points): 24 s on 16 vCPUs (AMD EPYC).", "Our DFT code, DD-RSH-CAM's screened stand-in single point with band energies (5 atoms, 100 k-points, bands at 6 k-points): 64 s on 16 vCPUs (AMD EPYC).", "Our DFT code, r²SCAN single point, 2 runs (5 atoms): 6 s (81 k-points) and 6 s (338 k-points) on 4 vCPUs (Intel Xeon).", "Our DFT code, r²SCAN single point with band energies, 4 runs (5 atoms): from 5 s (121 k-points, bands at 4 k-points) to 8 s (81 k-points, bands at 59 k-points) on 4 vCPUs, summing to 26 s.", "Our DFT code, HSE06 single point with band energies (5 atoms, 100 k-points, bands at 7 k-points): 65 s on 16 vCPUs (AMD EPYC).", "Our DFT code, r²SCAN DFPT Γ-point phonons, permittivity and Born charges with their ground state (5 atoms, 200 k-points, 1,350-point k-mesh for the density and further k-points of its own for the field's response): 44 s on 16 vCPUs (AMD EPYC).", "pydefect, finite-size charge corrections, 15 runs: 2 to 3 s each on 4 vCPUs, summing to 37 s.", "Its runs, timed or not, include those on the perfect crystal, and the semilocal search for the defect's structures."]}}